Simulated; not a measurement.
{"formula": "TlAsS2", "space_group": "P2_1/c", "property": "the gap and the moments in a hybrid functional", "method": {"name": "a hybrid functional, starting from the crystal as relaxed in r²SCAN+rVV10", "program": "dft", "settings": {"hybrid": "B3LYP"}, "run_in": "B3LYP", "as_run": ["The DFT code calculated the crystal as relaxed in r²SCAN+rVV10, with no atom moved, in B3LYP, which has 20% exact exchange at every range, with parameters fitted to molecules."], "in_general": "Bands and any moments are made self-consistent in the hybrid from the ground state's magnetic order, with atoms held and without spin–orbit coupling. The less a crystal screens, the more exact exchange it needs. In our tests against 125 nonmagnetic solids' measured gaps, HSE06 was mostly nearer where PBE0 gave under 5 eV, which averaged 0.5 too wide. PBE0 was nearer above. Beyond 6.5 eV both fell short. The DFT code gives the levels and the moments, and our own scripts find the band edges among them.", "caveats": ["Spin–orbit coupling, which is left out, may narrow this gap. In our tests on 202 insulators with thallium, pooled over methods from PBE and r²SCAN to hybrids and G₀W₀, it took 0.15 eV off the gap in the median, and up to 1.0."]}, "notes": ["The DFT code calculated the crystal as relaxed in r²SCAN+rVV10, with no atom moved, in B3LYP, which has 20% exact exchange at every range, with parameters fitted to molecules."], "structure": {"cell": {"a": 6.097, "b": 11.36, "c": 12.3, "beta": 104.65}, "sites": [["Tl", "4e", 0.165, 0.1864, 0.0539], ["Tl", "4e", 0.2677, 0.5572, 0.8992], ["As", "4e", 0.2244, 0.6648, 0.1941], ["As", "4e", 0.4635, 0.0886, 0.8632], ["S", "4e", 0.1874, 0.5577, 0.6497], ["S", "4e", 0.2679, 0.0388, 0.681], ["S", "4e", 0.2788, 0.6851, 0.3754], ["S", "4e", 0.421, 0.2109, 0.3319]], "relaxed_in": "r²SCAN+rVV10", "starting_structure": "a measured one from the Crystallography Open Database"}, "values": {"band_gap_by_B3LYP_in_eV": 2.66}, "notes_on_the_results": {"notes": ["Band gap (B3LYP): 2.66 eV, indirect, from a point near k = (0.42, 0.04, −0.42) to Γ. The least direct gap is 2.84 eV, at the zone-boundary point k = (0.5, 0, 0). Spin–orbit coupling, which is left out, may narrow this gap. In our tests on 202 insulators with thallium, pooled over methods from PBE and r²SCAN to hybrids and G₀W₀, it took 0.15 eV off the gap in the median, and up to 1.0. r²SCAN+rVV10's own gap is 1.74 eV, and its least direct gap is 1.91 eV. Here k is in the reciprocal axes of the conventional cell."]}, "run_times": {"this_calculation": ["B3LYP single point with band energies (32 atoms, 12 k-points, bands at 10 k-points): 92 s on 32 vCPUs (AMD EPYC)."]}}